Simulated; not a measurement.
{"formula": "RhGa", "space_group": "Pm-3m", "property": "relaxed structure and ground state", "method": {"name": "r²SCAN", "program": "dft", "in_general": "The crystal is relaxed with density functional theory in a plane-wave PAW code, using r²SCAN, a meta-GGA functional, with spin. DFT starts from a learned potential's guess (PET-MAD or PET-OMat) where that lies near the starting structure, and from the starting structure too where the guess goes far. A few collinear magnetic orders are tried wherever a moment survives, and the relaxation keeps the starting symmetry unless such an order lowers it. All this is at 0 K, for perfectly ordered crystals, without zero-point energy, spin–orbit coupling, a Hubbard U or long-range dispersion forces."}, "structure": {"cell": {"a": 3.003}, "sites": [["Rh", "1a", 0, 0, 0], ["Ga", "1b", 0.5, 0.5, 0.5]], "relaxed_in": "r²SCAN", "starting_structure": "a measured one from the Crystallography Open Database", "before_relaxation": {"space_group": "Pm-3m", "cell": {"a": 3.003}, "sites": [["Rh", "1a", 0, 0, 0], ["Ga", "1b", 0.5, 0.5, 0.5]]}}, "values": {"volume_Å3_per_atom": 13.54, "density_g_per_cm3": 10.59, "formation_energy_eV_per_atom": -0.728, "cohesive_energy_eV_per_atom": 4.87, "band_gap_eV": 0.0, "magnetic_order": "none"}, "measured": ["Measured at an unlisted temperature: a = 3.003 Å (Schulz et al., Journal of Phase Equilibria, 1991; COD 1540930). The relaxed volume is the same."], "notes_on_the_results": {"notes": ["Relaxed RhGa: space group Pm-3m, 2 atoms in the primitive cell, 13.54 Å³ per atom, 10.59 g/cm³", "Neighbours: Rh has 8 Ga at 2.60 Å and 6 Rh at 3.00 Å. Ga has 8 Rh at 2.60 Å and 6 Ga at 3.00 Å.", "Formation energy: −0.728 eV per atom, from fcc Rh (space group Fm-3m) and α-Ga (space group Cmce).", "Magnetism: no moments. No lower state came from starting with parallel spins.", "Band gap (r²SCAN): none, so it is a metal. Its electrons could fill whole bands, but these overlap the next by at least 1.46 eV. The density of states at the Fermi level, averaged over about 0.1 eV, is 0.30 per eV per atom."]}, "run_times": {"this_calculation": ["r²SCAN single point, 4 runs (2 atoms): from 3 s (2,048 k-points, spin-polarised, light settings) to 6 s (500 k-points, spin-polarised) on 4 vCPUs, summing to 18 s.", "r²SCAN relaxation, 2 runs (2 atoms): 4 s (3,456 k-points, 5 steps) and 8 s (8,788 k-points, 4 steps) on 4 vCPUs.", "r²SCAN single point with band energies (2 atoms, 1,458 k-points, bands at 288 k-points): 7 s on 4 vCPUs (Intel Xeon Platinum 8488C).", "Together these used 2.5 vCPU-minutes."]}}